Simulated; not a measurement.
{"formula": "Sr2MnMoO6", "space_group": "I4/m", "property": "orbital make-up of the electronic states", "method": {"name": "r²SCAN+U (U = 1.7 eV on Mn and 2.7 eV on Mo), with Löwdin's projections of the states", "program": "our DFT code", "known_error": "In our tests on eleven compounds of Cr to Ni, VASP's U, which acts on other orbitals than our DFT code's, gave the d states 1 to 9 points more of the valence edge, in one made the lowest empty state another band's, and moved the d states' centre up by up to 0.4 eV and the anion's p down by up to 0.6 in the five where those were compared, while another choice of orbitals often changes a share by 10 to 60% of itself."}, "notes": ["Our DFT code projects the states on free atoms' orbitals, made orthogonal by Löwdin's method, and our own script averages over energy, so counts and shares are approximate.", "A shell's centre is the mean energy of the middle 80% of its filled states, over all its element's atoms, and its marks are the means around their 10% and 90% points. Its count includes its share of the bonds, so a formally empty shell has one too.", "What a shell has below the lowest energy that is counted, as in the 2s bands of N, O and F, is left out, so its count can be short.", "Energies are from the valence-band top, and states are counted down to −12 eV. A shell may have gaps between its marks, so its centre is a mean and needn't be a level. Weight in a distant band can pull a mark far out, and the centre too.", "The U lowers the filled states of the shell that it acts on and raises the empty ones, so these figures depend on its size.", "The shares of the highest filled and the lowest empty state are means over any states that are degenerate with them. Those within 0.3 eV can differ, since a flatter band nearby can outweigh that state.", "The rest of the states lies in shells that aren't named, such as most elements' outer s, or in no orbital, as between the atoms. Most metals' empty p shells aren't projected on, so their neighbours' counts and shares take in part of that weight.", "The empty d shell of Sr is projected on for the shares, and not for the counts.", "The d shell of Sr is wide enough to take in part of the neighbours' states, so its weight in the filled states can be too high.", "The remaining notes are on the crystal's structure and ground state.", "The gap in r²SCAN+U may be too narrow, but a U on Mo or W can also open a gap in a crystal that is really a metal.", "r²SCAN+U can choose the wrong magnetic order, or give one to a crystal that really has none."], "caution": "The crystal's structure or ground state is in some doubt; see the notes after the results.", "structure": {"cell": {"a": 5.489, "c": 8.206}, "sites": [["Sr", "4d", 0, 0.5, 0.25], ["Mn", "2a", 0, 0, 0], ["Mo", "2b", 0, 0, 0.5], ["O", "4e", 0, 0, 0.2695], ["O", "8h", 0.2008, 0.2904, 0]], "relaxed_in": "r²SCAN+U (U = 1.7 eV on Mn and 2.7 eV on Mo)", "starting_structure": "a calculated one from the Materials Project"}, "values": {"filled_shells": {"Mn 3d": {"electrons_per_atom": 4.9, "centre_eV": -4.24, "lower_mark_eV": -6.3, "upper_mark_eV": -1.5}, "Mo 4d": {"electrons_per_atom": 3.5, "centre_eV": -5.2, "lower_mark_eV": -6.7, "upper_mark_eV": -1.0}, "O 2p": {"electrons_per_atom": 5.1, "centre_eV": -3.84, "lower_mark_eV": -6.2, "upper_mark_eV": -2.0}}, "shares_within_0.3_eV_of_the_valence_band_top_percent": {"O 2p": 46, "Mo 4d": 41, "Mn 3d": 7, "Sr 4d": 2, "the rest": 4}, "shares_within_0.3_eV_of_the_conduction_band_bottom_percent": {"Mn 3d": 47, "O 2p": 29, "Mo 4d": 14, "Sr 4d": 1, "the rest": 9}, "shares_of_the_highest_filled_state_percent": {"O 2p": 50, "Mo 4d": 33, "Mn 3d": 11, "Sr 4d": 2, "the rest": 4}, "shares_of_the_lowest_empty_state_percent": {"Mn 3d": 42, "O 2p": 28, "Mo 4d": 21, "Sr 4d": 1, "the rest": 8}}, "ground_state": {"method": "r²SCAN+U", "program": "our DFT code", "energy_above_hull_meV_per_atom": 21, "magnetic_order": "antiferromagnetic"}, "notes_on_the_results": {"notes": ["The remaining notes are on the crystal's structure and ground state.", "Started from a learned potential's guess instead, DFT relaxes the crystal into another form, with space group I4/m and 12.82 Å³ per atom, which is 17 meV per atom lower.", "The crystal lies 21 meV per atom above another structure of this formula, a measured one (COD 1532956) in space group P2_1/c.", "The electrons with a U may settle in several states, and this is the lowest that a search found in this cell."]}, "run_times": {"this_property": ["Our DFT code, r²SCAN+U single point with density of states, 2 runs (20 atoms, 100 k-points, 700-point k-mesh for the density of states, spin-polarised): 2.7 min each on 16 vCPUs (AMD EPYC).", "Of these, the runs added for the analysis of the shells (methods run: r²SCAN+U) used 43 vCPU-minutes.", "Of these, the runs added for the analysis of the band edges (methods run: r²SCAN+U) used 43 vCPU-minutes.", "A calculation may also rest on runs that weren't added for it."]}}